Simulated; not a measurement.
{"formula": "NaLa2TaO6", "space_group": "P2_1/c", "property": "infrared spectrum", "method": {"name": "r²SCAN, from the harmonic vibrations at Γ and the Born charges", "program": "dft", "known_error": "In our tests of r²SCAN on 200 measured infrared and Raman lines of 41 crystals, half of the frequencies were within 1.6% and nine in ten within 7%, soft ones worst, but no intensity was compared with a measurement."}, "notes": ["By symmetry, the optical modes are 12Ag + 12Bg, seen in Raman spectra alone; and 17Au + 16Bu, seen in infrared spectra alone.", "Only a few kinds of bond are examined in naming a mode's motion, so it may also stretch others.", "The lines are at their harmonic, transverse frequencies. Stability away from Γ wasn't calculated. Intensities are areas, averaged over directions and for a mole of the formula as it's written. A relative one has the largest as 100, and is null where symmetry forbids the line. Brackets give the direction of the field that is absorbed. Only the main shares of the kinetic energy are given.", "The values leave out spin–orbit coupling.", "The remaining notes are on the crystal's structure and ground state.", "In a wide-gap oxide of Ti, V, Nb, Ta, Mo or W, the gap in r²SCAN is typically 0 to 15% below the measured edge of absorption, by our tests."], "caution": "Some of these results are doubtful; see the notes after them.", "values": {"infrared_active_lines": 33, "strongest_line_cm-1": 321, "its_intensity_km_per_mol": 1159, "total_intensity_km_per_mol": 9554, "highest_polar_longitudinal_frequency_cm-1": 656, "lines": [{"frequency_cm-1": 63, "symmetry": "Au (∥ b)", "relative_intensity": 0, "raman_active": false, "kinetic_energy": "La 45%, Ta 41%"}, {"frequency_cm-1": 84, "symmetry": "Bu (⊥ b)", "relative_intensity": 0, "raman_active": false, "kinetic_energy": "Ta 48%, La 48%"}, {"frequency_cm-1": 88, "symmetry": "Au (∥ b)", "relative_intensity": 0, "raman_active": false, "kinetic_energy": "La 88%"}, {"frequency_cm-1": 95, "symmetry": "Bg", "relative_intensity": null, "raman_active": true, "kinetic_energy": "La 80%, O 20%"}, {"frequency_cm-1": 97, "symmetry": "Ag", "relative_intensity": null, "raman_active": true, "kinetic_energy": "La 90%"}, {"frequency_cm-1": 111, "symmetry": "Ag", "relative_intensity": null, "raman_active": true, "kinetic_energy": "La 79%, O 21%"}, {"frequency_cm-1": 112, "symmetry": "Bu (⊥ b)", "relative_intensity": 50, "raman_active": false, "kinetic_energy": "O 45%, La 40%", "motion": "stretches La–O"}, {"frequency_cm-1": 114, "symmetry": "Ag", "relative_intensity": null, "raman_active": true, "kinetic_energy": "La 76%, O 24%", "motion": "stretches La–O"}, {"frequency_cm-1": 130, "symmetry": "Au (∥ b)", "relative_intensity": 0, "raman_active": false, "kinetic_energy": "Ta 71%, O 18%", "motion": "shifts TaO₆ groups"}, {"frequency_cm-1": 130, "symmetry": "Bg", "relative_intensity": null, "raman_active": true, "kinetic_energy": "La 80%, O 20%"}, {"frequency_cm-1": 140, "symmetry": "Bu (⊥ b)", "relative_intensity": 27, "raman_active": false, "kinetic_energy": "Ta 39%, La 38%, O 16%"}, {"frequency_cm-1": 142, "symmetry": "Au (∥ b)", "relative_intensity": 7, "raman_active": false, "kinetic_energy": "La 34%, Ta 31%, O 28%"}, {"frequency_cm-1": 145, "symmetry": "Bu (⊥ b)", "relative_intensity": 32, "raman_active": false, "kinetic_energy": "La 40%, O 28%, Ta 24%"}, {"frequency_cm-1": 153, "symmetry": "Bg", "relative_intensity": null, "raman_active": true, "kinetic_energy": "La 89%"}, {"frequency_cm-1": 154, "symmetry": "Au (∥ b)", "relative_intensity": 35, "raman_active": false, "kinetic_energy": "La 50%, O 28%, Ta 18%", "motion": "stretches La–O"}, {"frequency_cm-1": 181, "symmetry": "Bg", "relative_intensity": null, "raman_active": true, "kinetic_energy": "O 76%, La 24%", "motion": "turns TaO₆ groups"}, {"frequency_cm-1": 197, "symmetry": "Au (∥ b)", "relative_intensity": 29, "raman_active": false, "kinetic_energy": "Na 46%, O 43%"}, {"frequency_cm-1": 202, "symmetry": "Ag", "relative_intensity": null, "raman_active": true, "kinetic_energy": "O 60%, La 40%", "motion": "turns TaO₆ groups"}, {"frequency_cm-1": 213, "symmetry": "Au (∥ b)", "relative_intensity": 0, "raman_active": false, "kinetic_energy": "Na 50%, O 32%"}, {"frequency_cm-1": 215, "symmetry": "Bu (⊥ b)", "relative_intensity": 0, "raman_active": false, "kinetic_energy": "Na 82%"}, {"frequency_cm-1": 230, "symmetry": "Ag", "relative_intensity": null, "raman_active": true, "kinetic_energy": "O 88%", "motion": "turns TaO₆ groups"}, {"frequency_cm-1": 234, "symmetry": "Bu (⊥ b)", "relative_intensity": 57, "raman_active": false, "kinetic_energy": "O 52%, Na 27%, Ta 17%", "motion": "bends TaO₆ groups"}, {"frequency_cm-1": 241, "symmetry": "Bu (⊥ b)", "relative_intensity": 24, "raman_active": false, "kinetic_energy": "Na 55%, O 27%, Ta 17%"}, {"frequency_cm-1": 241, "symmetry": "Bg", "relative_intensity": null, "raman_active": true, "kinetic_energy": "O 93%", "motion": "turns TaO₆ groups"}, {"frequency_cm-1": 252, "symmetry": "Au (∥ b)", "relative_intensity": 2, "raman_active": false, "kinetic_energy": "Na 65%, O 21%"}, {"frequency_cm-1": 256, "symmetry": "Bu (⊥ b)", "relative_intensity": 28, "raman_active": false, "kinetic_energy": "Na 58%, O 30%"}, {"frequency_cm-1": 258, "symmetry": "Au (∥ b)", "relative_intensity": 3, "raman_active": false, "kinetic_energy": "Na 63%, O 22%"}, {"frequency_cm-1": 267, "symmetry": "Bg", "relative_intensity": null, "raman_active": true, "kinetic_energy": "O 85%", "motion": "turns TaO₆ groups"}, {"frequency_cm-1": 271, "symmetry": "Au (∥ b)", "relative_intensity": 58, "raman_active": false, "kinetic_energy": "O 67%, Na 29%", "motion": "bends TaO₆ groups"}, {"frequency_cm-1": 280, "symmetry": "Au (∥ b)", "relative_intensity": 6, "raman_active": false, "kinetic_energy": "O 70%, Na 17%", "motion": "bends TaO₆ groups"}, {"frequency_cm-1": 283, "symmetry": "Bu (⊥ b)", "relative_intensity": 14, "raman_active": false, "kinetic_energy": "O 39%, Ta 27%, Na 18%"}, {"frequency_cm-1": 289, "symmetry": "Ag", "relative_intensity": null, "raman_active": true, "kinetic_energy": "O 97%", "motion": "turns TaO₆ groups"}, {"frequency_cm-1": 298, "symmetry": "Bu (⊥ b)", "relative_intensity": 10, "raman_active": false, "kinetic_energy": "O 67%, Na 30%", "motion": "bends TaO₆ groups"}, {"frequency_cm-1": 321, "symmetry": "Bu (⊥ b)", "relative_intensity": 100, "raman_active": false, "kinetic_energy": "O 86%", "motion": "bends TaO₆ groups"}, {"frequency_cm-1": 322, "symmetry": "Au (∥ b)", "relative_intensity": 22, "raman_active": false, "kinetic_energy": "O 77%", "motion": "bends TaO₆ groups"}, {"frequency_cm-1": 336, "symmetry": "Bu (⊥ b)", "relative_intensity": 97, "raman_active": false, "kinetic_energy": "O 85%", "motion": "bends TaO₆ groups"}, {"frequency_cm-1": 367, "symmetry": "Au (∥ b)", "relative_intensity": 58, "raman_active": false, "kinetic_energy": "O 84%", "motion": "bends TaO₆ groups"}, {"frequency_cm-1": 376, "symmetry": "Ag", "relative_intensity": null, "raman_active": true, "kinetic_energy": "O 99%", "motion": "bends TaO₆ groups"}, {"frequency_cm-1": 401, "symmetry": "Bg", "relative_intensity": null, "raman_active": true, "kinetic_energy": "O 97%", "motion": "bends TaO₆ groups"}, {"frequency_cm-1": 412, "symmetry": "Ag", "relative_intensity": null, "raman_active": true, "kinetic_energy": "O 100%", "motion": "bends TaO₆ groups"}, {"frequency_cm-1": 428, "symmetry": "Bg", "relative_intensity": null, "raman_active": true, "kinetic_energy": "O 100%", "motion": "bends TaO₆ groups"}, {"frequency_cm-1": 430, "symmetry": "Ag", "relative_intensity": null, "raman_active": true, "kinetic_energy": "O 100%", "motion": "bends TaO₆ groups"}, {"frequency_cm-1": 434, "symmetry": "Au (∥ b)", "relative_intensity": 2, "raman_active": false, "kinetic_energy": "O 94%", "motion": "bends TaO₆ groups"}, {"frequency_cm-1": 442, "symmetry": "Bu (⊥ b)", "relative_intensity": 6, "raman_active": false, "kinetic_energy": "O 92%", "motion": "bends TaO₆ groups"}, {"frequency_cm-1": 484, "symmetry": "Bg", "relative_intensity": null, "raman_active": true, "kinetic_energy": "O 100%", "motion": "bends TaO₆ groups"}, {"frequency_cm-1": 496, "symmetry": "Au (∥ b)", "relative_intensity": 49, "raman_active": false, "kinetic_energy": "O 97%", "motion": "stretches Ta–O antisymmetrically"}, {"frequency_cm-1": 503, "symmetry": "Bu (⊥ b)", "relative_intensity": 41, "raman_active": false, "kinetic_energy": "O 98%", "motion": "stretches Ta–O antisymmetrically"}, {"frequency_cm-1": 516, "symmetry": "Bu (⊥ b)", "relative_intensity": 17, "raman_active": false, "kinetic_energy": "O 98%", "motion": "stretches Ta–O antisymmetrically"}, {"frequency_cm-1": 525, "symmetry": "Ag", "relative_intensity": null, "raman_active": true, "kinetic_energy": "O 100%", "motion": "stretches Ta–O antisymmetrically"}, {"frequency_cm-1": 528, "symmetry": "Au (∥ b)", "relative_intensity": 5, "raman_active": false, "kinetic_energy": "O 94%", "motion": "stretches Ta–O antisymmetrically"}, {"frequency_cm-1": 540, "symmetry": "Bu (⊥ b)", "relative_intensity": 42, "raman_active": false, "kinetic_energy": "O 95%", "motion": "stretches Ta–O antisymmetrically"}, {"frequency_cm-1": 551, "symmetry": "Ag", "relative_intensity": null, "raman_active": true, "kinetic_energy": "O 100%", "motion": "stretches Ta–O antisymmetrically"}, {"frequency_cm-1": 567, "symmetry": "Bg", "relative_intensity": null, "raman_active": true, "kinetic_energy": "O 100%", "motion": "stretches Ta–O antisymmetrically"}, {"frequency_cm-1": 577, "symmetry": "Au (∥ b)", "relative_intensity": 4, "raman_active": false, "kinetic_energy": "O 92%", "motion": "stretches Ta–O antisymmetrically"}, {"frequency_cm-1": 593, "symmetry": "Bg", "relative_intensity": null, "raman_active": true, "kinetic_energy": "O 99%", "motion": "stretches Ta–O antisymmetrically"}, {"frequency_cm-1": 733, "symmetry": "Ag", "relative_intensity": null, "raman_active": true, "kinetic_energy": "O 100%", "motion": "stretches Ta–O symmetrically"}, {"frequency_cm-1": 737, "symmetry": "Bg", "relative_intensity": null, "raman_active": true, "kinetic_energy": "O 100%", "motion": "stretches Ta–O symmetrically"}]}, "structure": {"cell": {"a": 5.692, "b": 5.975, "c": 9.882, "beta": 124.32}, "sites": [["Na", "2a", 0, 0, 0], ["La", "4e", 0.2293, 0.0587, 0.7456], ["Ta", "2d", 0.5, 0, 0.5], ["O", "4e", 0.1634, 0.1753, 0.4489], ["O", "4e", 0.2615, 0.7226, 0.4304], ["O", "4e", 0.3884, 0.0521, 0.2718]], "relaxed_in": "r²SCAN", "starting_structure": "a calculated one from the Materials Project"}, "ground_state": {"method": "r²SCAN", "program": "dft", "energy_above_hull_meV_per_atom": 0, "magnetic_order": "none"}, "notes_on_the_results": {"notes": ["The second strongest line, at 336 cm⁻¹, is 97% as strong as the strongest, so a small error could make them change places.", "The Born charges, as means over directions and each element's atoms, are 1.16 for Na, 4.18 for La, 5.96 for Ta and −2.58 for O. A line's dipole needn't follow from the mean Born charges, since their principal values run from −3.95 to −1.54 for O."]}, "run_times": {"this_property": ["r²SCAN DFPT Γ-point phonons, permittivity and Born charges with their ground state (20 atoms, 36 k-points, further k-points of its own for the field's response): 45 s on 16 vCPUs (AMD EPYC)."]}}